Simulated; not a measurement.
{"formula": "In2Se", "space_group": "P-3m1", "property": "band gap", "method": {"name": "HSE06, without phonons or spin–orbit coupling, but for the values that name the coupling", "program": "dft", "known_error": "In our tests HSE06 closed several narrow gaps, of up to 0.3 eV, and an optical one of 0.75 eV. A zero can also be false where the real crystal has a lower symmetry."}, "notes": ["The calculation keeps the crystal's symmetry, so it could miss a gap that needs orbitals or charges to order, or atoms to pair."], "structure": {"cell": {"a": 4.099, "c": 5.496}, "sites": [["In", "2d", "1/3", "2/3", 0.3137], ["Se", "1a", 0, 0, 0]], "relaxed_in": "r²SCAN+rVV10", "starting_structure": "a calculated one from the Alexandria database"}, "values": {"band_gap_eV": 0.0, "band_gap_with_spin_orbit_eV": 0.0}, "ground_state": {"method": "r²SCAN+rVV10", "program": "dft", "energy_above_hull_meV_per_atom": 49, "band_gap_eV": 0.0, "magnetic_order": "none"}, "notes_on_the_results": {"notes": ["When HSE06 is made self-consistent with spin–orbit coupling, there is still no gap."]}, "run_times": {"this_property": ["HSE06 single point with band energies (3 atoms, 240 k-points, bands at 4 k-points): 20 s on 16 vCPUs (AMD EPYC).", "r²SCAN+SOC single point with band energies (3 atoms, 384 k-points, with a search for the band edges over many further k-points): 17 s on 4 vCPUs (AMD EPYC).", "HSE06+SOC single point with band energies (3 atoms, 240 k-points, bands at 3 k-points): 2.0 min on 16 vCPUs (AMD EPYC).", "r²SCAN single point, 2 runs (3 atoms): 5 s (144 k-points) and 15 s (3,072 k-points) on 4 vCPUs (AMD EPYC).", "r²SCAN single point with band energies (3 atoms, 700 k-points, bands at 325 k-points): 12 s on 4 vCPUs (AMD EPYC).", "Together these used 40 vCPU-minutes."]}}